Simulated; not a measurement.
{"formula": "Pd7As", "space_group": "Fm-3m", "property": "relaxed structure and formation energy", "method": {"name": "r²SCAN", "program": "dft", "known_error": "On alloys and other crystals with few anions or none in our tests, it missed measured formation enthalpies by 0.05 eV per atom and volumes by 1.5% on average. Its competing phases and elements may have used any of our builds. Put on one zero, their energies agreed within 0.13 meV per atom in nine of ten, but about one magnetic run in fifty ended in another state."}, "notes": ["A learned potential took the relaxation's first steps, and DFT finished it. No distortion of lower symmetry was looked for, except any that an order of spins or orbitals brings, so the crystal may be unstable against one.", "The hull is built from a list of measured and predicted phases of these elements, in the same method. Most of those were relaxed by a learned potential and then loosely by DFT, which in a few left the potential's cell as it was.", "In our tests the cohesive energies of 22 transition metals missed by 0.4 eV per atom on average, and a compound carries its elements' errors in proportion.", "The states at the Fermi level are averaged over about 0.1 eV.", "A label such as Pd1 counts that element's sites, in the structure's order.", "Our list of phases has no other structure of this formula, so none was compared."], "caution": "Some of these results are doubtful; see the notes after them.", "values": {"formation_energy_eV_per_atom": -0.115, "energy_above_hull_meV_per_atom": 90, "cohesive_energy_eV_per_atom": 4.06, "band_gap_eV": 0.0, "states_at_fermi_level_per_eV_per_atom": 1.27, "unenhanced_sommerfeld_coefficient_mJ_per_K2_per_mol_of_atoms": 2.99, "density_g_per_cm3": 11.37, "volume_Å3_per_atom": 14.97, "magnetic_order": "ferromagnetic", "kind_of_order_is_decided_in_this_method": false, "net_moment_μB_per_formula_unit": 0.81, "dimensions_of_bonding": 3, "is_polar": false, "nearest_neighbours_Å": {"Pd–As": 2.77, "Pd–Pd": 2.77}, "neighbours": {"Pd1": "12 Pd at 2.77 Å [cuboctahedron]", "Pd2": "10 Pd at 2.77 Å and 2 As at 2.77 Å", "As": "12 Pd at 2.77 Å [AsPd₁₂ cuboctahedron]"}, "lowest_mixture_of_other_formulas": [{"formula": "Pd5As", "space_group": "C2/m", "share_of_atoms": 0.75, "formation_energy_eV_per_atom": -0.273, "structure_is_from": "the Materials Project"}, {"formula": "Pd", "share_of_atoms": 0.25}], "energy_above_that_mixture_meV_per_atom": 90}, "structure": {"cell": {"a": 7.824}, "sites": [["Pd", "4a", 0, 0, 0], ["Pd", "24d", 0, 0.25, 0.25], ["As", "4b", 0.5, 0.5, 0.5]], "relaxed_in": "r²SCAN", "before_relaxation": {"source": "a calculated one from the Alexandria database", "space_group": "Fm-3m", "cell": {"a": 7.906}, "sites": [["Pd", "4a", 0, 0, 0], ["Pd", "24d", 0, 0.25, 0.25], ["As", "4b", 0.5, 0.5, 0.5]]}}, "notes_on_the_results": {"notes": ["The formation energy is relative to fcc Pd (ferromagnetic in r²SCAN, unlike the real metal; the moments lower that metal by about 10 meV per Pd atom) and black As (not its usual form).", "The magnetic order is undecided, since the lowest states are too close to rank with confidence. DFT often gives a metal weak moments that the real one lacks, so this one's may not be real."]}, "run_times": {"relaxation_and_ground_state": ["The learned potential PET-MAD, first guess at the structure, which DFT may not use (8 atoms): 19 s on 4 vCPUs (AMD EPYC).", "r²SCAN single point, 7 runs (8 atoms): from 8 s (7×7×7 k-mesh, light settings) to 17 s (9×9×9 k-mesh, spin-polarised) on 4 vCPUs (AMD EPYC), summing to 82 s.", "r²SCAN single point, 2 runs (16 atoms, spin-polarised, light settings): 14 s (256 k-points) and 29 s (216 k-points) on 16 vCPUs (AMD EPYC).", "r²SCAN relaxation (8 atoms, 7×7×7 k-mesh, spin-polarised, 4 steps): 18 s on 4 vCPUs (AMD EPYC).", "r²SCAN single point with band energies (8 atoms, 9×9×9 k-mesh, bands at 72 k-points, spin-polarised): 33 s on 4 vCPUs (AMD EPYC).", "Together these used 22 vCPU-minutes."]}}